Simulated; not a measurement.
{"formula": "BiCoIrO6", "space_group": "P4_2nm", "property": "Bader charges", "method": {"name": "r²SCAN+U (U = 2.3 eV on Co), with Bader's analysis of the density", "program": "our DFT code", "known_error": "In our tests on over 100 crystals, our DFT code's and VASP's mean charges of an element differed by 0.01 e in the median, and by about 0.3 e at most, in perchlorates, where our DFT code's match a calculation with all the electrons."}, "notes": ["A Bader charge is not an oxidation state: in a salt it's usually smaller, and in an alloy it also counts how the atoms share the space.", "Our own script averages the atoms' charges, and gives any maximum of the density on a bond between two like atoms of a non-metal or metalloid to those atoms.", "The values leave out spin–orbit coupling.", "The remaining notes are on the crystal's structure and ground state.", "The magnetic orders were compared without spin–orbit coupling, which is strong on Ir, and can change which is lowest.", "r²SCAN+U can choose the wrong magnetic order, or give one to a crystal that really has none."], "caution": "The crystal's structure or ground state is in some doubt; see the notes after the results.", "values": {"mean_charges_e": {"Bi": 2.47, "Co": 1.51, "Ir": 2.16, "O": -1.02}, "mean_basin_volumes_Å3": {"Bi": 13.6, "Co": 8.8, "Ir": 11.2, "O": 12.0}}, "structure": {"cell": {"a": 4.684, "c": 9.66}, "sites": [["Bi", "2a", 0, 0, 0], ["Co", "2a", 0, 0, 0.3309], ["Ir", "2a", 0, 0, 0.6679], ["O", "4c", 0.1796, 0.1796, 0.5051], ["O", "4c", 0.1938, 0.1938, 0.8187], ["O", "4c", 0.2091, 0.2091, 0.1714]], "relaxed_in": "r²SCAN+U (U = 2.3 eV on Co)", "starting_structure": "a calculated one from the Alexandria database"}, "ground_state": {"method": "r²SCAN+U", "program": "our DFT code", "energy_above_hull_meV_per_atom": 23, "magnetic_order": "antiferromagnetic"}, "notes_on_the_results": {"notes": ["The remaining notes are on the crystal's structure and ground state.", "The ground state's band edges weren't searched for again with spin–orbit coupling, so its gap with that may be too wide.", "The crystal has moments on Ir, which has no U, and in our tests on such compounds so narrow a gap in r²SCAN+U was typically a seventh of HSE06's."]}, "run_times": {"this_property": ["Our DFT code, r²SCAN+U single point with Bader charges (36 atoms, 243 k-points, spin-polarised): 80 s on 16 vCPUs (AMD EPYC)."]}}